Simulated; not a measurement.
{"formula": "TlClO4", "space_group": "Pnma", "property": "electric field gradients and quadrupole couplings", "method": {"name": "r²SCAN", "program": "dft", "known_error": "In our tests on 74 crystals, 83 quadrupole couplings of various elements lay typically 10% from the measured ones, and within 25% four times in five, though small ones can be far off."}, "notes": ["The gradients are for atoms at rest. Vzz is the tensor's principal value of largest size. A coupling is the size of eQVzz/h, for the isotope's tabulated quadrupole moment Q (Stone, IAEA, INDC(NDS)-0833, 2021). A site's number counts its element's sites in the structure's order.", "Spin–orbit coupling is left out, which can move the gradients at and beside Tl. In our tests it moved some heavy elements' by next to nothing, and Bi's in Bi₂Se₃ by over half.", "We haven't compared a gradient at Tl with measurement, so the known error doesn't cover it.", "The remaining notes are on the crystal's structure and ground state.", "The gap in r²SCAN is typically 20 to 30% too narrow, by our tests.", "With spin–orbit coupling a gap in r²SCAN is usually too narrow, so it needn't be nearer the real one than the gap without."], "caution": "The crystal's structure or ground state is in some doubt; see the notes after the results.", "structure": {"cell": {"a": 9.28, "b": 5.77, "c": 7.476}, "sites": [["Tl", "4c", 0.1782, 0.25, 0.1673], ["Cl", "4c", 0.0723, 0.25, 0.6901], ["O", "4c", 0.192, 0.25, 0.5652], ["O", "4c", 0.4369, 0.25, 0.9041], ["O", "8d", 0.0822, 0.045, 0.8035]], "relaxed_in": "r²SCAN", "starting_structure": "a calculated one from the Materials Cloud three-dimensional crystals database, as copied in the data set Massive Atomic Diversity"}, "values": {"sites": {"Tl": {"Vzz_1e21_V_per_m2": -3.11, "asymmetry": 0.23}, "Cl": {"Vzz_1e21_V_per_m2": -0.52, "asymmetry": 0.59, "Vzz_axis": "at 14° to its shortest bond (to O)", "isotope": "35Cl", "quadrupole_coupling_size_MHz": 1.04, "highest_NQR_line_MHz": 0.546}, "O1": {"Vzz_1e21_V_per_m2": 19.6, "asymmetry": 0.01, "isotope": "17O", "quadrupole_coupling_size_MHz": 12.1, "highest_NQR_line_MHz": 3.64}, "O2": {"Vzz_1e21_V_per_m2": 19.5, "asymmetry": 0.0, "isotope": "17O", "quadrupole_coupling_size_MHz": 12.1, "highest_NQR_line_MHz": 3.62}, "O3": {"Vzz_1e21_V_per_m2": 19.7, "asymmetry": 0.0, "isotope": "17O", "quadrupole_coupling_size_MHz": 12.2, "highest_NQR_line_MHz": 3.65}}}, "ground_state": {"method": "r²SCAN", "program": "dft", "energy_above_hull_meV_per_atom": 104, "magnetic_order": "none"}, "notes_on_the_results": {"notes": ["By Löwdin's projections, Cl's p orbital along the axis of Vzz holds 1.00 electrons, and the two across it 1.01 each on average. These counts move charge from anions to cations, so they compare only between sites with like neighbours, and to about 0.03 electron. In our tests an imbalance of under 0.2 electron followed the gradient poorly.", "The remaining notes are on the crystal's structure and ground state.", "Learned potentials relaxed some other structures of this formula and put them higher, and DFT didn't calculate them, so one may still be lower."]}, "run_times": {"this_property": ["r²SCAN single point with electric field gradients (24 atoms, 96 k-points): 18 s on 4 vCPUs (AMD EPYC).", "r²SCAN single point (24 atoms, 96 k-points): 31 s on 4 vCPUs (AMD EPYC).", "Together these used 3.3 vCPU-minutes."]}}